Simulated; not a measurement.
{"formula": "C15H12AgN3O3S", "space_group": "P-1", "property": "refractive index and optical absorption", "method": {"name": "r²SCAN+rVV10 by independent particles, moved to HSE06's gap, without excitons, local fields, phonons or spin–orbit coupling", "program": "dft", "known_error": "In our tests on three crystals of molecules or rare-gas atoms the refractive index was 6 to 9% too high, partly because their relaxed cells are denser than the measured ones."}, "notes": ["Local fields, which are strong in a molecule or a molecular ion, would lower the index most along its bonds, and can halve the birefringence, though they hardly changed a carbonate's.", "The onsets rest on HSE06's gap, which is too narrow in such crystals, and leave out excitons, which lower a real edge and so take back much of that error, or reverse it. In our two tests, that gap lay 0.3 and 0.4 eV above the measured edge of absorption.", "Coordinates of k are in the reciprocal axes of the conventional cell.", "The remaining notes are on the crystal's structure and ground state.", "r²SCAN+rVV10 puts Cu's and Ag's filled d levels too high, so such a compound's gap is typically 0.6 to 1.1 eV too narrow, and can close."], "structure": {"cell": {"a": 9.659, "b": 9.411, "c": 10.021, "alpha": 115.45, "beta": 112.41, "gamma": 98.56}, "sites": [["Ag", "2i", 0.1389, 0.1718, 0.2677], ["C", "2i", 0.0324, 0.5916, 0.7895], ["C", "2i", 0.1166, 0.4852, 0.7704], ["C", "2i", 0.1291, 0.7108, 0.6696], ["C", "2i", 0.2125, 0.4924, 0.6962], ["C", "2i", 0.22, 0.6111, 0.6478], ["C", "2i", 0.2299, 0.7614, 0.2791], ["C", "2i", 0.2616, 0.8844, 0.4367], ["C", "2i", 0.3247, 0.662, 0.2655], ["C", "2i", 0.3374, 0.0188, 0.1347], ["C", "2i", 0.3952, 0.9175, 0.5852], ["C", "2i", 0.4293, 0.0409, 0.7492], ["C", "2i", 0.4381, 0.9294, 0.1106], ["C", "2i", 0.4544, 0.4284, 0.6178], ["C", "2i", 0.4552, 0.6883, 0.4073], ["C", "2i", 0.4984, 0.8242, 0.5714], ["O", "2i", 0.0537, 0.1433, 0.9606], ["O", "2i", 0.0778, 0.0543, 0.7342], ["O", "2i", 0.2698, 0.2756, 0.9757], ["N", "2i", 0.036, 0.7026, 0.7388], ["N", "2i", 0.1352, 0.1587, 0.8903], ["N", "2i", 0.3657, 0.1369, 0.2863], ["H", "2i", 0.0423, 0.4098, 0.1529], ["H", "2i", 0.1087, 0.3965, 0.8114], ["H", "2i", 0.1293, 0.8013, 0.63], ["H", "2i", 0.1306, 0.7399, 0.1649], ["H", "2i", 0.1853, 0.9575, 0.4494], ["H", "2i", 0.2272, 0.9911, 0.0262], ["H", "2i", 0.2916, 0.6244, 0.5901], ["H", "2i", 0.2952, 0.5596, 0.1412], ["H", "2i", 0.3496, 0.1092, 0.7625], ["H", "2i", 0.3915, 0.432, 0.5035], ["H", "2i", 0.4087, 0.8368, -0.0173], ["H", "2i", 0.4629, 0.4443, 0.2727], ["S", "2i", 0.3073, 0.3478, 0.6651]], "relaxed_in": "r²SCAN+rVV10", "starting_structure": "a measured one from the Crystallography Open Database"}, "values": {"refractive_index_at_long_wavelengths": 1.88, "electronic_permittivity": 3.53, "refractive_index_at_589_nm": 1.95, "refractive_index_at_589_nm_by_polarisation": {"at 39° from b": 1.74, "at 42° from c": 1.97, "at 35° from a": 2.11}, "birefringence_at_long_wavelengths": 0.31, "birefringence_at_589_nm": 0.372, "abbe_number": 17, "onset_of_direct_absorption_at_1_per_μm_eV": 3.42, "onset_above_band_gap_eV": 0.04, "onset_of_direct_absorption_at_10_per_μm_eV": 3.55, "direct_absorption_at_589_nm_per_μm": 0, "efficiency_of_an_ideal_solar_cell_0.5_μm_thick_by_direct_absorption_percent": 1.1}, "ground_state": {"method": "r²SCAN+rVV10", "program": "dft", "energy_above_hull_meV_per_atom": 347, "magnetic_order": "none"}, "notes_on_the_results": {"notes": ["Every transition is moved up by 1.06 eV, which makes the least direct gap 3.41 eV, as in HSE06. The band gap in HSE06 is 3.38 eV, and without phonons nothing is absorbed between the two.", "The transition across r²SCAN+rVV10's least direct gap, at a point near k = (0.23, 0.4, −0.07), is weak: its Kane energy 2|p|²/m is 0.02 eV, as a mean over polarisations. The first transition at that point whose mean Kane energy is 1 eV or more lies 0.99 eV higher.", "Some polarisation reaches 1 per μm at 3.41 eV, and at 4.13 eV all of them do, a spread of 0.72 eV. The first polarisation lies at 24° from a and the last at 42° from b, 73° apart. In between, the strongest absorption falls back to 0.04 per μm, at 3.70 eV.", "Up to 10 eV, the mean ε₂, smoothed by 0.1 eV, has 6 peaks, of which the lowest in energy and the most prominent are 0.62 at 3.6 eV, 2.6 at 4.4 eV, 4.9 at 5.0 eV and 3.7 at 6.6 eV.", "The remaining notes are on the crystal's structure and ground state.", "Its volume ends 6% smaller than in the measured structure from which it began. The calculation leaves out thermal and zero-point expansion."]}, "run_times": {"this_property": ["HSE06 single point with band energies (70 atoms, 18 k-points, bands at 8 k-points): 90 s on 32 vCPUs (Intel Xeon).", "r²SCAN+rVV10 single point with independent-particle optics (70 atoms, 3×3×3 k-mesh, 300 bands, k·p interpolation between the k-points): 80 s on 16 vCPUs (Intel Xeon).", "r²SCAN+rVV10 single point with independent-particle optics (70 atoms, 3×3×3 k-mesh, 1 k-point for the optics, 91 empty bands): 58 s on 16 vCPUs (Intel Xeon).", "Together these used 85 vCPU-minutes."]}}